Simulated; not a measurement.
{"material": "ZrAs on 6H-SiC(0001)", "family": "contacts to silicon carbide", "design": {"semiconductor": "6H-SiC", "face": "(0001)", "contact": "ZrAs"}, "name": "ZrAs on 6H-SiC(0001)", "semiconductor": "6H-SiC", "semiconductor_face": "(0001)", "contact": "ZrAs", "contact_structure": "relaxed from COD 9008970", "contact_space_group": "P6_3/mmc", "spin": "none, so any magnetic order is left out", "terminating_element": null, "segregated_element": null, "method": "Periodic cells of alternating semiconductor and contact, each with two interfaces and its own orientation of the contact, which takes the strain. The learned potential PET-MAD chose each cell's endings and arrangement. Our DFT code then relaxed all but the semiconductor's middle in r²SCAN (PAW, 480 eV). A barrier joins r²SCAN's Fermi level to the bulk's HSE06 band edges through the electrostatic potential in that middle, with spin–orbit coupling in the valence edge. It is the named face's, and the interface energy is the mean of that face's and the opposite one's. The interface energy is against the bulk semiconductor and the strained contact, whose strain energy is the learned potential's, at the chemical potentials given, which are in the middle of any range that is left free, and against the pure element for any added atoms. That with no reservoir has each cell at the potentials that favour it least, of those that the two crystals allow. A relaxation has settled once its forces are under 0.12 eV/Å and the next step promises under 0.03 eV, or once they are under 0.35 eV/Å and two steps have gained under 0.03 eV.", "check_against_measurements": {"summary": "This method failed its comparison with measurements on such contacts. Against 8 published barriers of cleanly laid or reacted contacts on bare 6H-SiC, it was 0.39 eV off (root mean square), and 0.18 eV too high on average. Seven more, on oxygen-covered 3C-SiC, were 0.71 eV too low. Over all 15, the difference between two contacts was 0.51 eV off, which is worse than the 0.41 eV of predicting none, and had the right sign in only 12 of 23 pairs that differ by 0.2 eV or more. Most compounds, and interface energies, are unchecked. The calculated gaps are 0.11 to 0.14 eV under the measured ones in Hara's thesis (Kyoto University). So these values are this method's, and aren't known to be a real contact's.", "properties": {}}, "notes": ["with one cell, the barrier is that of the arrangement found, and another search could give a different one", "on this polar face the barrier is rough, as the potential's slope in the semiconductor's middle is followed in a straight line to the face", "arsenic's chemical potential is against its layers as r²SCAN relaxed them, which lie much further apart than in grey arsenic", "every interface is clean and at 0 K; the search lets the outer 3 to 4 Å of each crystal mix, which for a reactive metal can take up most or all of the contact, as that may be only 11 Å thick", "the search is short and can miss the lowest arrangement, and the barriers have no image lowering or band bending", "the k-mesh is shifted to leave out the zone's centre, so states at a band's very edge aren't sampled; a negative barrier means that the Fermi level lies in the band, and its size is rough", "VASP supplied the band edges' small steps from the k-mesh to the true extrema, and the spin–orbit shift", "the search could add or remove outer atoms, so the element that meets the contact needn't be the one that usually ends this face"], "electron_barrier_eV": 1.04, "hole_barrier_eV": 1.87, "hse06_band_gap_eV": 2.91, "interface_energy_J_per_m2": 1.99, "interface_energy_with_no_reservoir_J_per_m2": 3.11, "values_are": "means over the cells", "cells_without_a_result": 0, "barrier_standard_error_eV": 0.27, "barrier_standard_error_is": "from the 0.27 eV by which such a contact's cells usually scatter", "chemical_potentials_against_the_elements_eV": {"Si": -0.36, "C": -0.36, "Zr": -1.34, "As": -1.34}, "cells": [{"contact_face": "(0001)", "contact_strains_percent": [6.2, 6.2], "area_angstrom2": 57.4, "formula": "C63As20Si63Zr26", "electron_barrier_eV": 1.04, "hole_barrier_eV": 1.87, "interface_energy_J_per_m2": 1.99, "rough_electron_barrier_at_the_opposite_face_eV": 0.97, "k_mesh": [4, 4, 1], "largest_force_eV_per_angstrom": 0.038, "relaxation_settled": true, "thickest_mixed_layer_angstrom": 0.0, "contact_atoms": 46, "contact_atoms_over_3.6_angstrom_from_the_semiconductors": 33, "structure_from_the_learned_potential": {"lattice_angstrom": [[-1.538, 7.993, 0.0], [-6.153, -5.329, 0.0], [-1.524, -1.761, 40.088]], "species": ["Zr", "Zr", "Zr", "Zr", "As", "As", "As", "As", "Zr", "Zr", "Zr", "Zr", "Zr", "C", "C", "C", "C", "C", "C", "C", "Si", "Si", "Si", "Si", "Si", "Si", "Si", "C", "C", "C", "C", "C", "C", "C", "Si", "Si", "Si", "Si", "Si", "Si", "Si", "C", "C", "C", "C", "C", "C", "C", "Si", "Si", "Si", "Si", "Si", "Si", "Si", "C", "C", "C", "C", "C", "C", "C", "Si", "Si", "Si", "Si", "Si", "Si", "Si", "C", "C", "C", "C", "C", "C", "C", "Si", "Si", "Si", "Si", "Si", "Si", "Si", "C", "C", "C", "C", "C", "C", "C", "Si", "Si", "Si", "Si", "Si", "Si", "Si", "C", "C", "C", "C", "C", "C", "C", "Si", "Si", "Si", "Si", "Si", "Si", "Si", "C", "C", "C", "C", "C", "C", "C", "Si", "Si", "Si", "Si", "Si", "Si", "Si", "C", "C", "C", "C", "C", "C", "C", "Si", "Si", "Si", "Si", "Si", "Si", "Si", "Zr", "Zr", "Zr", "Zr", "Zr", "As", "As", "As", "As", "Zr", "Zr", "Zr", "Zr", "As", "As", "As", "As", "Zr", "Zr", "Zr", "Zr", "As", "As", "As", "As", "Zr", "Zr", "Zr", "Zr", "As", "As", "As", "As"], "cartesian_positions_angstrom": [[-3.081, 5.333, -15.221], [-2.15, 1.355, -15.158], [-6.257, 2.799, -15.158], [-5.446, -1.485, -15.157], [-4.621, 0.891, -14.048], [-1.649, 3.548, -13.603], [-0.714, -0.53, -13.6], [-3.797, -3.012, -13.595], [-6.156, -3.549, -12.347], [-2.932, 0.033, -12.123], [-4.726, 2.774, -12.119], [-6.195, -0.156, -12.118], [-3.074, 5.328, -12.031], [-4.617, 0.889, -10.441], [-1.514, 0.924, -10.431], [-6.201, 3.554, -10.43], [-6.135, -1.82, -10.429], [-3.171, 3.58, -10.392], [-3.007, -1.71, -10.391], [-1.517, 6.123, -10.391], [-3.069, 1.817, -9.785], [-6.194, 1.762, -9.783], [-4.585, -0.916, -9.784], [-4.68, 4.503, -9.746], [-1.455, -0.865, -9.743], [-1.562, 4.354, -9.744], [-6.155, -3.557, -9.687], [-3.08, 1.777, -7.888], [-6.154, 1.773, -7.887], [-4.614, -0.887, -7.888], [-1.517, -0.882, -7.86], [-4.634, 4.456, -7.861], [-1.545, 4.417, -7.86], [-6.155, -3.554, -7.832], [-4.62, 2.666, -7.249], [-6.155, -0.005, -7.249], [-3.074, 0.002, -7.25], [-3.078, 5.328, -7.237], [-1.55, 2.655, -7.218], [-7.68, 2.659, -7.218], [-4.618, -2.652, -7.218], [-4.618, -2.66, -5.338], [-6.154, -0.001, -5.355], [-3.078, 0.0, -5.355], [-4.617, 2.664, -5.355], [0.004, -0.002, -5.337], [-1.543, 2.66, -5.337], [-3.078, 5.328, -5.348], [-6.154, -3.553, -4.712], [-1.539, 4.441, -4.718], [-4.615, -0.885, -4.718], [-6.151, 1.774, -4.718], [-1.54, -0.889, -4.718], [-3.081, 1.775, -4.718], [-4.616, 4.44, -4.718], [-6.153, -3.553, -2.831], [-1.538, 4.441, -2.831], [-4.615, -0.888, -2.831], [-6.153, 1.776, -2.831], [-1.538, -0.888, -2.831], [-3.077, 1.776, -2.831], [-4.615, 4.441, -2.831], [-1.538, 0.888, -2.204], [-3.077, 3.553, -2.204], [-6.153, -1.776, -2.204], [-1.538, 6.217, -2.204], [-3.077, -1.776, -2.204], [-4.615, 0.888, -2.204], [-6.153, 3.553, -2.204], [-1.538, 0.888, -0.317], [-3.077, 3.553, -0.317], [-6.153, -1.776, -0.317], [-1.538, 6.217, -0.317], [-3.077, -1.776, -0.317], [-4.615, 0.888, -0.317], [-6.153, 3.553, -0.317], [-4.615, -2.664, 0.314], [-6.153, 0.0, 0.314], [-3.077, 0.0, 0.314], [-4.615, 2.664, 0.314], [0.0, 0.0, 0.314], [-1.538, 2.664, 0.314], [-3.077, 5.329, 0.314], [-4.615, -2.664, 2.206], [-6.153, 0.0, 2.206], [-3.077, 0.0, 2.206], [-4.615, 2.664, 2.206], [0.0, 0.0, 2.206], [-1.538, 2.664, 2.206], [-3.077, 5.329, 2.206], [-1.538, 0.888, 2.831], [-3.077, 3.553, 2.831], [-6.153, -1.776, 2.831], [-1.538, 6.217, 2.831], [-3.077, -1.776, 2.831], [-4.615, 0.888, 2.831], [-6.153, 3.553, 2.831], [-1.54, 0.894, 4.725], [-3.08, 3.549, 4.725], [-6.149, -1.772, 4.72], [-1.538, 6.218, 4.72], [-3.076, -1.781, 4.72], [-4.609, 0.888, 4.725], [-6.158, 3.556, 4.72], [-6.156, -3.543, 5.35], [-1.538, 4.437, 5.338], [-4.606, -0.889, 5.35], [-6.15, 1.779, 5.338], [-1.542, -0.885, 5.338], [-3.076, 1.777, 5.364], [-4.621, 4.435, 5.35], [-6.15, 1.781, 7.221], [-1.543, -0.885, 7.221], [-1.537, 4.437, 7.221], [-6.159, -3.536, 7.248], [-4.6, -0.89, 7.248], [-4.625, 4.43, 7.248], [-3.077, 1.778, 7.278], [-6.152, 0.003, 7.831], [-7.694, 2.666, 7.831], [-3.076, 5.329, 7.831], [-4.615, -2.663, 7.883], [-3.063, -0.005, 7.895], [-1.539, 2.682, 7.896], [-4.628, 2.657, 7.896], [-6.152, 0.002, 9.694], [-3.079, 5.328, 9.695], [-1.543, 7.997, 9.695], [-4.616, -2.663, 9.798], [-3.045, -0.01, 9.826], [-4.642, 2.641, 9.826], [-1.547, 2.701, 9.828], [-4.639, -0.86, 10.383], [-6.167, -3.585, 10.384], [-4.579, 4.446, 10.384], [-1.464, -0.931, 10.405], [-6.231, 1.732, 10.406], [-3.076, 1.777, 10.398], [-1.54, 4.534, 10.406], [-4.608, -2.669, 12.401], [-4.725, 2.672, 12.502], [-3.034, -0.098, 12.507], [-1.469, 2.765, 12.506], [-1.539, 6.244, 12.839], [-6.08, -0.894, 14.042], [-3.892, 5.736, 14.056], [-6.917, 3.189, 14.071], [-3.069, 1.79, 14.45], [-1.424, -0.054, 15.588], [-2.289, 4.14, 15.59], [-5.487, 1.272, 15.593], [-4.61, -2.633, 15.642], [-4.608, 3.556, 17.193], [-1.529, 6.232, 17.258], [-3.824, -0.424, 17.205], [-0.769, 2.243, 17.201], [-4.593, -2.662, 18.837], [-1.542, 0.041, 18.845], [-5.342, 1.369, 18.848], [-2.324, 3.985, 18.846], [-6.917, 3.121, 20.267], [-3.829, 5.795, 20.265], [-6.146, -0.868, 20.225], [-3.063, 1.79, 20.296], [-4.612, 3.575, 21.691], [-1.508, 6.207, 21.678], [-3.87, -0.446, 21.675], [-0.738, 2.269, 21.675], [-4.612, -2.639, 23.333], [-1.529, 0.016, 23.245], [-5.378, 1.337, 23.331], [-2.284, 4.012, 23.333]]}, "structure_relaxed_in_r2scan": {"lattice_angstrom": [[-1.538, 7.993, 0.0], [-6.153, -5.329, 0.0], [-1.521, -1.765, 40.177]], "species": ["Zr", "Zr", "Zr", "Zr", "As", "As", "As", "As", "Zr", "Zr", "Zr", "Zr", "Zr", "C", "C", "C", "C", "C", "C", "C", "Si", "Si", "Si", "Si", "Si", "Si", "Si", "C", "C", "C", "C", "C", "C", "C", "Si", "Si", "Si", "Si", "Si", "Si", "Si", "C", "C", "C", "C", "C", "C", "C", "Si", "Si", "Si", "Si", "Si", "Si", "Si", "C", "C", "C", "C", "C", "C", "C", "Si", "Si", "Si", "Si", "Si", "Si", "Si", "C", "C", "C", "C", "C", "C", "C", "Si", "Si", "Si", "Si", "Si", "Si", "Si", "C", "C", "C", "C", "C", "C", "C", "Si", "Si", "Si", "Si", "Si", "Si", "Si", "C", "C", "C", "C", "C", "C", "C", "Si", "Si", "Si", "Si", "Si", "Si", "Si", "C", "C", "C", "C", "C", "C", "C", "Si", "Si", "Si", "Si", "Si", "Si", "Si", "C", "C", "C", "C", "C", "C", "C", "Si", "Si", "Si", "Si", "Si", "Si", "Si", "Zr", "Zr", "Zr", "Zr", "Zr", "As", "As", "As", "As", "Zr", "Zr", "Zr", "Zr", "As", "As", "As", "As", "Zr", "Zr", "Zr", "Zr", "As", "As", "As", "As", "Zr", "Zr", "Zr", "Zr", "As", "As", "As", "As"], "cartesian_positions_angstrom": [[-3.088, 5.327, -15.219], [-2.102, 1.319, -15.131], [-6.261, 2.848, -15.119], [-5.492, -1.525, -15.15], [-4.615, 0.888, -14.062], [-1.654, 3.55, -13.588], [-0.711, -0.549, -13.584], [-3.791, -2.998, -13.585], [-6.159, -3.554, -12.348], [-2.937, 0.03, -12.095], [-4.72, 2.768, -12.089], [-6.19, -0.139, -12.099], [-3.07, 5.322, -12.011], [-4.613, 0.89, -10.442], [-1.518, 0.922, -10.429], [-6.193, 3.554, -10.428], [-6.137, -1.809, -10.424], [-3.155, 3.575, -10.38], [-3.017, -1.72, -10.387], [-1.517, 6.134, -10.379], [-3.068, 1.813, -9.789], [-6.19, 1.762, -9.789], [-4.588, -0.914, -9.792], [-4.67, 4.494, -9.745], [-1.463, -0.869, -9.746], [-1.557, 4.365, -9.74], [-6.154, -3.551, -9.706], [-3.081, 1.776, -7.886], [-6.15, 1.773, -7.886], [-4.612, -0.884, -7.887], [-1.517, -0.882, -7.86], [-4.631, 4.456, -7.86], [-1.543, 4.419, -7.856], [-6.153, -3.553, -7.842], [-4.617, 2.666, -7.251], [-6.152, -0.003, -7.251], [-3.075, 0.002, -7.252], [-3.076, 5.329, -7.24], [-1.548, 2.654, -7.223], [-7.678, 2.661, -7.225], [-4.619, -2.651, -7.225], [-4.618, -2.659, -5.338], [-6.153, -0.001, -5.352], [-3.075, 0.0, -5.352], [-4.615, 2.666, -5.352], [0.006, -0.0, -5.338], [-1.541, 2.659, -5.337], [-3.077, 5.329, -5.346], [-6.153, -3.553, -4.714], [-1.538, 4.44, -4.72], [-4.615, -0.885, -4.718], [-6.15, 1.775, -4.718], [-1.538, -0.888, -4.719], [-3.08, 1.775, -4.718], [-4.616, 4.441, -4.719], [-6.153, -3.553, -2.831], [-1.538, 4.441, -2.831], [-4.615, -0.888, -2.831], [-6.153, 1.776, -2.831], [-1.538, -0.888, -2.831], [-3.077, 1.776, -2.831], [-4.615, 4.441, -2.831], [-1.538, 0.888, -2.204], [-3.077, 3.553, -2.204], [-6.153, -1.776, -2.204], [-1.538, 6.217, -2.204], [-3.077, -1.776, -2.204], [-4.615, 0.888, -2.204], [-6.153, 3.553, -2.204], [-1.538, 0.888, -0.317], [-3.077, 3.553, -0.317], [-6.153, -1.776, -0.317], [-1.538, 6.217, -0.317], [-3.077, -1.776, -0.317], [-4.615, 0.888, -0.317], [-6.153, 3.553, -0.317], [-4.615, -2.664, 0.314], [-6.153, 0.0, 0.314], [-3.077, 0.0, 0.314], [-4.615, 2.664, 0.314], [0.0, 0.0, 0.314], [-1.538, 2.664, 0.314], [-3.077, 5.329, 0.314], [-4.615, -2.664, 2.206], [-6.153, 0.0, 2.206], [-3.077, 0.0, 2.206], [-4.615, 2.664, 2.206], [0.0, 0.0, 2.206], [-1.538, 2.664, 2.206], [-3.077, 5.329, 2.206], [-1.538, 0.888, 2.831], [-3.077, 3.553, 2.831], [-6.153, -1.776, 2.831], [-1.538, 6.217, 2.831], [-3.077, -1.776, 2.831], [-4.615, 0.888, 2.831], [-6.153, 3.553, 2.831], [-1.539, 0.895, 4.722], [-3.08, 3.551, 4.722], [-6.149, -1.771, 4.717], [-1.538, 6.219, 4.716], [-3.075, -1.779, 4.716], [-4.61, 0.889, 4.722], [-6.158, 3.556, 4.717], [-6.155, -3.542, 5.348], [-1.539, 4.439, 5.336], [-4.606, -0.889, 5.347], [-6.15, 1.78, 5.336], [-1.541, -0.884, 5.336], [-3.076, 1.778, 5.36], [-4.622, 4.437, 5.347], [-6.15, 1.78, 7.215], [-1.54, -0.884, 7.215], [-1.539, 4.44, 7.216], [-6.158, -3.535, 7.242], [-4.598, -0.889, 7.241], [-4.626, 4.432, 7.24], [-3.076, 1.779, 7.269], [-6.151, 0.001, 7.83], [-7.69, 2.669, 7.831], [-3.079, 5.332, 7.831], [-4.615, -2.661, 7.887], [-3.06, -0.003, 7.888], [-1.541, 2.684, 7.89], [-4.627, 2.657, 7.887], [-6.151, 0.001, 9.688], [-3.081, 5.332, 9.691], [-1.535, 7.998, 9.691], [-4.616, -2.66, 9.803], [-3.039, -0.008, 9.812], [-4.642, 2.645, 9.808], [-1.548, 2.704, 9.814], [-4.638, -0.838, 10.39], [-6.182, -3.593, 10.389], [-4.565, 4.442, 10.395], [-1.453, -0.923, 10.407], [-6.222, 1.727, 10.41], [-3.082, 1.78, 10.415], [-1.547, 4.538, 10.409], [-4.629, -2.663, 12.422], [-4.716, 2.658, 12.502], [-3.01, -0.086, 12.492], [-1.504, 2.775, 12.494], [-1.531, 6.218, 12.86], [-6.06, -0.916, 14.059], [-3.909, 5.707, 14.058], [-6.922, 3.196, 14.066], [-3.066, 1.777, 14.498], [-1.404, -0.133, 15.604], [-2.237, 4.188, 15.62], [-5.554, 1.306, 15.61], [-4.601, -2.663, 15.689], [-4.596, 3.558, 17.237], [-1.528, 6.226, 17.336], [-3.832, -0.432, 17.249], [-0.762, 2.218, 17.232], [-4.607, -2.666, 18.883], [-1.574, 0.054, 18.876], [-5.306, 1.363, 18.888], [-2.315, 3.934, 18.895], [-6.921, 3.105, 20.326], [-3.825, 5.784, 20.309], [-6.143, -0.874, 20.266], [-3.064, 1.771, 20.375], [-4.604, 3.558, 21.764], [-1.483, 6.174, 21.763], [-3.902, -0.466, 21.759], [-0.742, 2.288, 21.742], [-4.616, -2.661, 23.404], [-1.525, 0.002, 23.302], [-5.367, 1.33, 23.391], [-2.292, 4.014, 23.406]]}}], "notes_on_the_results": {"notes": ["the search could add or remove atoms at the chemical potentials given, as if from a reservoir, and the interface energy includes what that gained; had the two crystals been their only source, with pure elements left over, the same cells would give 3.11 J/m², or less if those elements reacted in turn"]}, "run_times": ["structure search with the learned potential PET-MAD (172 atoms): 1,013 s on 16 vCPUs (AMD EPYC).", "r²SCAN relaxation in our DFT code (172 atoms): 160 s on 16 vCPUs (AMD EPYC).", "r²SCAN single point in our DFT code (172 atoms): 444 s on 16 vCPUs (AMD EPYC)."]}